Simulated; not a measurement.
{"formula": "ThOTe", "space_group": "P4/nmm", "property": "relaxed structure and ground state", "method": {"name": "vdW-DF2", "program": "VASP 6.6.1", "in_general": "The crystal is relaxed with density functional theory in VASP, a plane-wave PAW code, using vdW-DF2, a nonlocal van der Waals functional, with spin. DFT starts from a learned potential's guess (PET-MAD or PET-OMat) where that lies near the starting structure, and from the starting structure too where the guess goes far. A few collinear magnetic orders are tried wherever a moment survives, and the relaxation keeps the starting symmetry unless such an order lowers it. All this is at 0 K, for perfectly ordered crystals, without zero-point energy, spin–orbit coupling or a Hubbard U. VASP gives the energies, forces and stresses, and our own optimiser moves the atoms and the cell, with the stress corrected for the finite cutoff.", "caveats": ["Spin–orbit coupling, which is left out, may narrow this gap. In our tests on 257 tellurides, pooled over methods from PBE and r²SCAN to hybrids and G₀W₀, it took 0.2 eV off the gap in the median, and up to 0.6."]}, "notes": ["Thorium has no stable isotope, so this crystal is radioactive."], "structure": {"origin_choice": 2, "cell": {"a": 4.131, "c": 9.359}, "sites": [["Th", "2c", 0.25, 0.25, 0.1443], ["O", "2a", 0.75, 0.25, 0], ["Te", "2c", 0.25, 0.25, 0.6749]], "relaxed_in": "vdW-DF2", "starting_structure": "a measured one from the Crystallography Open Database", "before_relaxation": {"space_group": "P4/nmm", "origin_choice": 2, "cell": {"a": 4.128, "c": 7.558}, "sites": [["Th", "2c", 0.25, 0.25, 0.1708], ["O", "2a", 0.75, 0.25, 0], ["Te", "2c", 0.25, 0.25, 0.6348]]}}, "values": {"volume_Å3_per_atom": 26.62, "density_g_per_cm3": 7.81, "formation_energy_eV_per_atom": -2.828, "band_gap_eV": 1.01, "least_direct_gap_eV": 1.01, "magnetic_order": "none"}, "measured": ["Measured at an unlisted temperature: a = 4.128 Å and c = 7.558 Å (Beck and Dausch, Zeitschrift für anorganische und allgemeine Chemie 571, 162, 1989; COD 1539644). The relaxed volume is 24.0% larger. In the measured cell, the relaxed fractional coordinates put the farthest atom 0.30 Å from its measured place."], "notes_on_the_results": {"notes": ["Relaxed ThOTe: space group P4/nmm, 6 atoms in the primitive cell, 26.62 Å³ per atom, 7.81 g/cm³", "Neighbours: Th has 4 O at 2.47 Å and 4 Te at 3.38 Å [ThO₄Te₄ square antiprism]. O has 4 Th at 2.47 Å. Te has 4 Th at 3.38 Å. The shortest Th–Th distance is 3.98 Å.", "The strongest bonds, judged by their lengths, form layers, and the shortest contact between those is Te–Te at 4.39 Å.", "DFT ends in this structure both from the starting structure and from a learned potential's guess.", "Formation energy: −2.828 eV per atom, from fcc Th (space group Fm-3m), O₂ molecules and trigonal Te (space group P3_121).", "Magnetism: no moments survive from a start with parallel spins.", "Band gap (vdW-DF2): 1.01 eV, direct, at Γ. Spin–orbit coupling, which is left out, may narrow this gap. In our tests on 257 tellurides, pooled over methods from PBE and r²SCAN to hybrids and G₀W₀, it took 0.2 eV off the gap in the median, and up to 0.6."]}, "run_times": {"this_calculation": ["VASP, vdW-DF2 single point, 2 runs (6 atoms, spin-polarised, light settings): 34 s (36 k-points) and 38 s (75 k-points) on 16 vCPUs.", "The learned potential PET-OMat, finite-difference Hessian to precondition DFT's relaxation, 5 runs (6 atoms): 6 to 8 s each on 4 vCPUs (Intel Xeon), summing to 36 s.", "VASP, vdW-DF2 relaxation, 5 runs (6 atoms): from 78 s (32 k-points, 3 steps) to 7.0 min (75 k-points, 10 steps) on 16 vCPUs, summing to 16 min.", "VASP, vdW-DF2 single point with band energies (6 atoms, 64 k-points, bands at 61 k-points): 55 s on 16 vCPUs (Intel Xeon).", "Together these used 5.0 vCPU-hours."]}}